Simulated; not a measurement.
{"formula": "Cs2GaNpBr6", "space_group": "C2/m", "property": "Bader charges", "method": {"name": "r²SCAN+U (U = 1 eV on Np), with Bader's analysis of the density", "program": "our DFT code", "known_error": "In our tests on over 100 crystals, our DFT code's and VASP's mean charges of an element differed by 0.01 e in the median, and by about 0.3 e at most, in perchlorates, where our DFT code's match a calculation with all the electrons."}, "notes": ["A Bader charge is not an oxidation state: in a salt it's usually smaller, and in an alloy it also counts how the atoms share the space.", "Our own script averages the atoms' charges, and gives any maximum of the density on a bond between two like atoms of a non-metal or metalloid to those atoms.", "The values leave out spin–orbit coupling.", "The remaining notes are on the crystal's structure and ground state.", "The ground state's moments on neptunium are the spins alone, without the orbital moments that spin–orbit coupling brings. The real moments on neptunium, and their order, may be quite different, or they may vanish.", "An order of f orbitals can distort a crystal far more here than it really does.", "r²SCAN+U can choose the wrong magnetic order, or give one to a crystal that really has none."], "caution": "The crystal's structure or ground state is in some doubt; see the notes after the results.", "values": {"mean_charges_e": {"Cs": 0.88, "Ga": 0.7, "Np": 1.97, "Br": -0.74}, "mean_basin_volumes_Å3": {"Cs": 43.4, "Ga": 23.5, "Np": 22.0, "Br": 44.4}}, "structure": {"cell": {"a": 14.379, "b": 8.144, "c": 8.478, "beta": 125.95}, "sites": [["Cs", "4i", 0.2542, 0, 0.7608], ["Ga", "2a", 0, 0, 0], ["Np", "2d", 0, 0.5, 0.5], ["Br", "4i", 0.2568, 0, 0.3312], ["Br", "8j", 0.0427, 0.2537, 0.7823]], "relaxed_in": "r²SCAN+U (U = 1 eV on Np)", "starting_structure": "a calculated one from the Alexandria database"}, "ground_state": {"method": "r²SCAN+U", "program": "our DFT code", "energy_above_hull_meV_per_atom": 56, "magnetic_order": "ferromagnetic", "kind_of_order_is_decided_in_this_method": false}, "notes_on_the_results": {"notes": ["The remaining notes are on the crystal's structure and ground state.", "The crystal's relaxation moved far from the starting structure.", "The crystal's relaxation began in space group Immm with 10 atoms in the primitive cell, and didn't keep that symmetry.", "The magnetic order is undecided, since the lowest states are too close to rank with confidence. The spins lie 8.1 Å or more apart and hardly couple, so they would be paramagnetic at all but the lowest temperatures.", "The gap depends on the order: in r²SCAN+U and on the same k-points, another state, with opposed spins and no net moment, has a gap that is 0.12 eV wider."]}, "run_times": {"this_property": ["Our DFT code, r²SCAN+U single point with Bader charges (10 atoms, 120 k-points, spin-polarised): 52 s on 16 vCPUs (Intel Xeon)."]}}